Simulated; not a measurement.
{"formula": "TaTc", "space_group": "Pm-3m", "property": "plasma frequency and Fermi velocity", "method": {"name": "r²SCAN", "program": "The DFT code and BoltzTraP2 26.3.1", "known_error": "In our tests on 28 metals, its plasma frequencies missed the measured ones by 13% in the median and were mostly too high, most of all in the magnets Fe and FeSn, at 1.7 and 2.6 times the measured."}, "notes": ["BoltzTraP2 interpolated the bands from 231 irreducible k-points. The sums over the Fermi surface are at 300 K, without spin–orbit coupling. The plasma frequency is Drude's, unscreened. All electrons are taken to have one mean free path λ, which isn't calculated. Correlations that make electrons heavier are left out."], "structure": {"cell": {"a": 3.171}, "sites": [["Ta", "1a", 0, 0, 0], ["Tc", "1b", 0.5, 0.5, 0.5]], "relaxed_in": "r²SCAN", "starting_structure": "a measured one from the Crystallography Open Database"}, "values": {"plasma_frequency_eV": 5.41, "rms_fermi_velocity_1e5_m_per_s": 9.2, "resistivity_times_mean_free_path_1e-16_ohm_m2": 15.4}, "ground_state": {"method": "r²SCAN", "program": "dft", "energy_above_hull_meV_per_atom": 0, "magnetic_order": "none"}, "notes_on_the_results": {"notes": ["On their own k-mesh, these sums have 0.21 states per eV and atom at the Fermi level."]}, "run_times": {"this_property": ["r²SCAN single point with band energies, 3 runs (2 atoms, 1,372 k-points): from 5 s (bands at 110 k-points) to 7 s (bands at 320 k-points) on 4 vCPUs (AMD EPYC), summing to 19 s.", "BoltzTraP2, band interpolation and Boltzmann transport, 2 runs (2 atoms, 3 bands): 6 s (110 irreducible k-points) and 7 s (231 irreducible k-points) on 4 vCPUs (Intel Xeon).", "Together these used 2.1 vCPU-minutes."]}}